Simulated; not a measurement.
{"formula": "SbO2", "space_group": "C2/c", "property": "refractive index and optical absorption", "method": {"name": "r²SCAN by independent particles, moved to HSE06's gap, without excitons, local fields, phonons or spin–orbit coupling", "program": "dft", "known_error": "In our tests on 54 crystals with direct gaps over 1.2 eV, it missed the refractive index measured below the gap by 3% on average, while Abbe numbers were about a quarter too high, and absorption near the edge was often only half the measured."}, "notes": ["If p, d or f levels of Sb form a band edge, spin–orbit coupling mixes them, which can brighten a weak or forbidden transition, though not one that parity forbids, and can shrink the spread between polarisations.", "The onsets share the error of HSE06's gap. In our tests on 31 oxides and halides of Zn, Cd, Ga, In, Ge, Sn or Sb, HSE06's gap was nearly always narrower than the measured one, by 0.55 eV on average.", "Coordinates of k are in the reciprocal axes of the conventional cell.", "The remaining notes are on the crystal's structure and ground state.", "The gap in r²SCAN is typically 20 to 30% too narrow, by our tests."], "caution": "The crystal's structure or ground state is in some doubt; see the notes after the results.", "structure": {"cell": {"a": 12.127, "b": 4.864, "c": 5.406, "beta": 104.21}, "sites": [["Sb", "4c", 0.25, 0.25, 0], ["Sb", "4e", 0, 0.2124, 0.25], ["O", "8f", 0.0938, 0.0876, 0.9657], ["O", "8f", 0.1924, 0.5517, 0.1761]], "relaxed_in": "r²SCAN", "starting_structure": "a calculated one from the Alexandria database"}, "values": {"refractive_index_at_long_wavelengths": 2.14, "electronic_permittivity": 4.56, "refractive_index_at_589_nm": 2.2, "refractive_index_at_589_nm_by_polarisation": {"along b": 2.13, "at 43° from a": 2.2, "at 29° from c": 2.27}, "birefringence_at_long_wavelengths": 0.122, "birefringence_at_589_nm": 0.138, "abbe_number": 24, "onset_of_direct_absorption_at_1_per_μm_eV": 4.01, "onset_above_band_gap_eV": 0.49, "onset_of_direct_absorption_at_10_per_μm_eV": 4.63, "direct_absorption_at_589_nm_per_μm": 0, "efficiency_of_an_ideal_solar_cell_0.5_μm_thick_by_direct_absorption_percent": 0.3}, "measured": ["Measured on Sb2O4 (cervantite, Pna21): refractive index 2 (at 589 nm).", "Measured on Sb2O4 (cervantite, Pna21): refractive index 2 (at 589 nm, single value listed).", "Measured on Sb2O4 (phase not stated): refractive index 2 (at 589 nm, 298 K)."], "ground_state": {"method": "r²SCAN", "program": "dft", "energy_above_hull_meV_per_atom": 0, "magnetic_order": "none"}, "notes_on_the_results": {"notes": ["Every transition is moved up by 0.69 eV, which makes the least direct gap 3.58 eV, as in HSE06. The band gap in HSE06 is 3.51 eV, and without phonons nothing is absorbed between the two.", "The transition across r²SCAN's least direct gap, at a point near k = (0.36, 0, 0.08), is weak: its Kane energy 2|p|²/m is 0.09 eV, as a mean over polarisations. The first transition at that point whose mean Kane energy is 1 eV or more lies 1.08 eV higher.", "Direct absorption that is under 1 per μm, but can still matter in a thick piece, begins at the least direct gap of 3.58 eV.", "Some polarisation reaches 1 per μm at 3.65 eV, and at 4.31 eV all of them do, a spread of 0.66 eV. The first polarisation lies along b and the last nearly perpendicular to the ab plane, 90° apart. In between, the strongest absorption falls back to 1.2 per μm, at 3.99 eV.", "Up to 11 eV, the mean ε₂, smoothed by 0.1 eV, has peaks of 4.6 at 5.2 eV, 6.0 at 7.4 eV and 5.0 at 8.8 eV.", "The remaining notes are on the crystal's structure and ground state.", "The crystal's relaxation moved far from the starting structure."]}, "run_times": {"this_property": ["HSE06 single point with band energies (12 atoms, 60 k-points, bands at 6 k-points): 17 s on 16 vCPUs (AMD EPYC).", "r²SCAN single point with independent-particle optics (12 atoms, 120 k-points, 60-point k-mesh for the optics, 89 bands, k·p interpolation between the k-points): 43 s on 4 vCPUs (AMD EPYC).", "r²SCAN single point with independent-particle optics (12 atoms, 120 k-points, 1 k-point for the optics, 19 empty bands): 14 s on 4 vCPUs (AMD EPYC).", "Together these used 8.3 vCPU-minutes."]}}